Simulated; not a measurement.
{"formula": "BaIr2Ge2", "space_group": "Fddd", "property": "Bader charges", "method": {"name": "r²SCAN, with Bader's analysis of the density", "program": "our DFT code", "known_error": "In our tests on over 100 crystals, our DFT code's and VASP's mean charges of an element differed by 0.01 e in the median, and by about 0.3 e at most, in perchlorates, where our DFT code's match a calculation with all the electrons."}, "notes": ["A Bader charge is not an oxidation state: in a salt it's usually smaller, and in an alloy it also counts how the atoms share the space.", "Our own script averages the atoms' charges, and gives any maximum of the density on a bond between two like atoms of a non-metal or metalloid to those atoms.", "Electrons between the atoms, as in an electride, count as an atom's unless the density has a maximum there.", "The values leave out spin–orbit coupling."], "values": {"mean_charges_e": {"Ba": 1.34, "Ir": -0.92, "Ge": 0.25}, "mean_basin_volumes_Å3": {"Ba": 25.5, "Ir": 23.7, "Ge": 17.8}}, "structure": {"origin_choice": 2, "cell": {"a": 6.454, "b": 10.559, "c": 12.738}, "sites": [["Ba", "8a", 0.125, 0.125, 0.125], ["Ir", "16g", 0.125, 0.125, 0.5061], ["Ge", "16f", 0.125, 0.4425, 0.125]], "relaxed_in": "r²SCAN", "starting_structure": "a calculated one from the Alexandria database"}, "ground_state": {"method": "r²SCAN", "program": "our DFT code", "energy_above_hull_meV_per_atom": 44, "magnetic_order": "none"}, "notes_on_the_results": {"notes": ["The remaining notes are on the crystal's structure and ground state.", "The crystal lies 44 meV per atom above another structure of this formula, one built by analogy with a form of BaIr₂Si₂, in space group P2_1/c."]}, "run_times": {"this_property": ["Our DFT code, r²SCAN single point with Bader charges (10 atoms, 384 k-points): 42 s on 4 vCPUs (Intel Xeon)."]}}